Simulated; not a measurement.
{"formula": "C8H12FeK2N12", "space_group": "R-3", "property": "lattice thermal conductivity", "of": {"temperature_K": 300}, "method": {"name": "the phonons' Boltzmann equation with three-phonon, four-phonon and isotope scattering, and wave-like tunnelling between branches, on forces from r²SCAN+rVV10", "program": "The DFT code, phono3py 4.13 and FourPhonon 1.3, with our own scripts for the force constants", "known_error": "In our tests near 300 K, some in PBEsol, crystals that were too anharmonic for this method or had imaginary modes came out at 0.3 to 4 times the measured value."}, "notes": ["The crystal is taken as perfectly ordered, and any mixing of its elements on one kind of site, as in a solid solution, would usually lower the conductivity, and greatly if their masses differ widely.", "An element's sites are numbered in the order in which the structure lists them.", "Wavevectors q are in the reciprocal axes of the conventional cell.", "The remaining notes are on the crystal's structure and ground state.", "The gap in r²SCAN+rVV10 is typically 20 to 30% too narrow, by our tests."], "caution": "Some of these results are doubtful; see the notes after them.", "structure": {"cell": {"a": 8.243, "c": 20.991}, "sites": [["K", "6c", 0, 0, 0.1787], ["Fe", "3a", 0, 0, 0], ["C", "6c", 0, 0, 0.4119], ["C", "18f", 0.0711, 0.2125, 0.9484], ["N", "18f", 0.0083, 0.5616, 0.4183], ["N", "18f", 0.0316, 0.1749, 0.4127], ["H", "18f", 0.0501, 0.5492, 0.0782], ["H", "18f", 0.0741, 0.8, 0.5956]], "relaxed_in": "r²SCAN+rVV10", "starting_structure": "a calculated one from the Materials Cloud three-dimensional crystals database, as copied in the data set Massive Atomic Diversity"}, "values": {"conductivity_W_per_m_K": null}, "ground_state": {"method": "r²SCAN+rVV10", "program": "dft", "energy_above_hull_meV_per_atom": 56, "magnetic_order": "none"}, "notes_on_the_results": {"notes": ["The conductivity isn't settled, since at 300 K the calculated widths of its phonons are on average 74.6% of their frequencies, counting none as over 100%, and we trust this perturbation theory only up to 8%. Without four-phonon scattering, whose calculated rates are unsure once they are so high, the mean width would be 10.1%. The fitted force constants give no imaginary phonon.", "The solution itself came to 2.63 W/(m K), as a mean over directions. That and the figures below may be far off, and count as no values. In our tests, crystals that were too anharmonic mostly came out at 0.4 to 0.9 times their measured conductivities, but CuI at 4 times. The force constants were fitted to the forces in 48 randomly displaced supercells, with Born charges found by perturbation theory with r²SCAN.", "By direction, the solution came to 3.61 W/(m K) in the plane of a and b, and 0.67 along c.", "The heat capacity is 1.86 MJ/(m³ K). In displacements as large as classical thermal motion's, the cubic forces are 16% of the harmonic ones. The strongest bonds set that figure, which says little of a loosely held atom. Over all the modes, most of which carry little heat, the phonons' widths are on average 74.6% of their frequencies, and would be 10.1% without four-phonon scattering. Four-phonon collisions make 75% of the scattering of those that carry the heat.", "Half of the heat is carried by phonons below 23 cm⁻¹, and nine tenths below 134, in a spectrum that reaches 3641 and whose widest gap runs from 2154 to 3372. Half is carried by free paths of over 1.5 nm, in modes that hold 0.29% of the heat capacity. Half is carried by phonons that are faster than 1.9 km/s, and half by those that live longer than 0.74 ps. These medians follow whichever modes still carry the heat, so more scattering can raise them. Those figures are of the mean over directions. In the worst one, half of the heat is carried by modes that hold 0.19% of the heat capacity, and the carriers' velocities have a median component that way of 1.3 km/s, and their lifetimes a median of 0.63 ps. In the best, those are 0.18%, 1.5 km/s and 1.1 ps.", "By frequency, in steps of 20 cm⁻¹ from zero, the shares of the heat are 24, 51, 7, 2, 1, 2, 3, 3 and 1%, with 4% above 180. By branch, counted from the lowest at each wavevector, the first 6 carry 28, 43, 8, 2, 2 and 1%, and the other 99 together 17%.", "These are the 8 modes with the largest shares of the heat on this mesh of 225 wavevectors, each with its number of equivalent wavevectors, its frequency, speed and lifetime, and their joint share: branch 2 at q = (0, 1/5, 1/3), ×6, 23 cm⁻¹, 2.5 km/s, 1.1 ps, 10.6%; branch 2 at q = (1/5, 0, 0), ×6, 21 cm⁻¹, 2.2 km/s, 1.1 ps, 10.2%; branch 2 at q = (1/5, 0, 1/3), ×6, 21 cm⁻¹, 2.3 km/s, 1.2 ps, 9.0%; branch 1 at q = (1/5, 0, 0), ×6, 15 cm⁻¹, 1.9 km/s, 1.2 ps, 7.5%; branch 1 at q = (0, 1/5, 1/3), ×6, 20 cm⁻¹, 1.6 km/s, 1.4 ps, 5.5%; branch 1 at q = (1/5, 0, 1/3), ×6, 17 cm⁻¹, 1.7 km/s, 0.80 ps, 3.3%; branch 2 at q = (0, 0, 1/3), ×2, 9 cm⁻¹, 1.6 km/s, 2.2 ps, 2.5%; branch 1 at q = (0, 0, 1/3), ×2, 9 cm⁻¹, 1.6 km/s, 2.2 ps, 2.5%. The modes nearest Γ also stand for the longer waves that the mesh misses, so their shares, and those of the lowest frequencies, depend on the mesh. The four-phonon rates are sampled at random, so the lifetime and share of a mode that is scattered mostly that way can be far off.", "It would be 7% higher without four-phonon scattering, the same with one isotope of each element, and the same by relaxation times. Tunnelling between modes gives 99% of it, or 2.6 W/(m K), which is left out of the shares of the heat above. In grains of 100 nm, whose walls scatter every phonon, it is 2.63 W/(m K), or 100% as much. That includes 2.6 W/(m K) of tunnelling, which was calculated again with the walls' scattering added to the modes' widths. Of the heat in those grains, tunnelling aside, half is carried below 23 cm⁻¹ and nine tenths below 134, and the lowest three branches carry 78%. With tunnelling, the conductivity within such a grain is 3.60 W/(m K) along a, 3.60 along b and 0.67 along c. Tunnelling isn't calculated again for the mean values without four-phonon scattering and with one isotope of each element, but is held at 2.6 W/(m K).", "By the fitted force constants, the lowest optical mode at Γ is 53 cm⁻¹, moving the atoms mostly along c, with 74% of its kinetic energy on N (72% on N2) and 19% on C (19% on C1); and the lowest mode of the waves that double the cell, at q = (1/2, 0, 1/2), is 29 cm⁻¹, moving the atoms mostly along c, with 37% of its kinetic energy on N (22% on N1 and 15% on N2), 22% on K, 22% on C (20% on C2) and 16% on Fe. Under 40 cm⁻¹ the fit can be off by tens of cm⁻¹, and can hide a weak instability. A mode can be low because its atoms are heavy, so these shares needn't show which atom is held most loosely.", "At 300 K its phonons are strongly damped. Heat then also shifts their frequencies, which is left out, and can change the value by a third or more. The widths and the four-phonon share may be too high, and the conductivity too low, since the crystal has stiff bonds, with phonons up to 3641 cm⁻¹, and where such bonds swing, as in a molecular ion, this method can overstate four-phonon scattering. Hydrogen's zero-point motion is large, and its effect on the force constants is left out. In our test, r²SCAN gave LiH 1.5 times its measured conductivity, and NaH 3 times a pressed pellet's.", "In its harmonic spectrum, by frozen waves, a mode at Γ or on the zone's boundary is too soft, beside the calculation's noise, to be sure of its frequency or that it's real."]}, "run_times": {"this_property": ["Drawing of randomly displaced supercells: 4 s on 4 vCPUs (AMD EPYC).", "r²SCAN+rVV10 single point, 52 runs: from 6 s (105 atoms, 2 k-points) to 31 s (175 atoms, 6 k-points) on 16 vCPUs (AMD EPYC), summing to 11 min.", "r²SCAN DFPT permittivity and Born charges with their ground state (35 atoms, 3×3×3 k-mesh, further k-points of its own for the field's response): 14 s on 16 vCPUs (AMD EPYC).", "phono3py and FourPhonon, phonon Boltzmann transport with three-phonon scattering and randomly sampled four-phonon processes, after a fit of force constants to given forces (35 atoms, 225 three-phonon q-points): 11 min on 16 vCPUs (AMD EPYC).", "Together these used 5.8 vCPU-hours."]}}